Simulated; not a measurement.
{"formula": "TlCaTeI", "space_group": "R3m", "property": "band gap", "method": {"name": "HSE06, without phonons or spin–orbit coupling, but for the values that name the coupling", "program": "dft", "known_error": "In our tests on ten halides of Tl or Pb, HSE06 without spin–orbit coupling missed the measured gap by 0.3 eV on average, either way."}, "notes": ["HSE06's band edges were sought on its k-mesh, at points where the ground state's bands lie at or near their edges, and where its own levels pointed to a narrower gap. So a place that symmetry doesn't fix is usually taken from those bands, and is only rough.", "The change that spin–orbit coupling makes to the gap is from HSE06 made self-consistent with it.", "In our tests on five halides of Tl or Pb, HSE06's gap with the coupling was 0.4 to 1.0 eV narrower than the measured one.", "Coordinates of k are in the reciprocal axes of the conventional cell."], "structure": {"cell": {"a": 4.51, "c": 25.328}, "sites": [["Tl", "3a", 0, 0, 0], ["Ca", "3a", 0, 0, 0.1878], ["Te", "3a", 0, 0, 0.5886], ["I", "3a", 0, 0, 0.7801]], "relaxed_in": "r²SCAN+rVV10", "starting_structure": "a calculated one from the Alexandria database"}, "values": {"band_gap_eV": 2.64, "gap_type": "indirect", "valence_top_at": "zone-boundary point k = (0, 0, 1.5)", "conduction_bottom_at": "near k = (0.32, 0.32, 1.39)", "least_direct_gap_eV": 2.98, "least_direct_gap_at": "zone-boundary point k = (0, 0, 1.5)", "band_gap_with_spin_orbit_eV": 2.16, "least_direct_gap_with_spin_orbit_eV": 2.66}, "ground_state": {"method": "r²SCAN+rVV10", "program": "dft", "energy_above_hull_meV_per_atom": 34, "band_gap_eV": 2.29, "band_gap_with_spin_orbit_eV": 1.83, "magnetic_order": "none"}, "run_times": {"this_property": ["HSE06 single point with band energies, 2 runs (4 atoms, bands at 3 k-points): 14 s (32 k-points) and 21 s (64 k-points) on 16 vCPUs (Intel Xeon).", "HSE06+SOC single point with band energies (4 atoms, 32 k-points, bands at 3 k-points): 2.3 min on 16 vCPUs (Intel Xeon).", "Together these used 47 vCPU-minutes."]}}